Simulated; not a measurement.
{"formula": "GaAl3As4", "space_group": "P-43m", "property": "point defect", "of": {"defect": "Fe on Ga's site"}, "method": {"name": "HSE06 supercell at one k-point, with the atoms held where r²SCAN left them after a search in PBEsol, and corrected for its size", "program": "VASP 6.6.1, with our DFT code for the band gap and the permittivities, and pydefect 0.10.1 for the correction", "known_error": "Twelve levels of V to Ni in five semiconductors, none an oxide or halide, lay 0.2 eV too near the valence band on average and up to 0.75."}, "notes": ["Where Fe has a partly filled d or f shell, its levels are less sure, since its structures and spins are r²SCAN's, and a hybrid too can misplace such a shell.", "Only the nearest neighbours are listed, so longer bonds may be left out.", "The remaining notes are on the crystal's structure and ground state.", "The gap in r²SCAN is typically 20 to 30% too narrow, by our tests."], "values": {"host_band_gap_eV": 1.9, "stable_charges": [0, -1], "transition_levels": [{"charges": "0/-1", "above_valence_band_eV": 0.71, "below_conduction_band_eV": 1.19}]}, "structure": {"cell": {"a": 5.677}, "sites": [["Ga", "1a", 0, 0, 0], ["Al", "3c", 0, 0.5, 0.5], ["As", "4e", 0.2504, 0.2504, 0.2504]], "relaxed_in": "r²SCAN", "starting_structure": "an ordered model of a disordered alloy, made by putting other elements into a structure from the Materials Project or the Crystallography Open Database and relaxing it with the learned potential PET-OMat"}, "ground_state": {"method": "r²SCAN", "program": "our DFT code", "energy_above_hull_meV_per_atom": 3, "magnetic_order": "none"}, "notes_on_the_results": {"notes": ["Charges from +3 to −3 were calculated, in a supercell of 48 atoms whose images lie 9.8 Å apart. There, at one mean-value k-point, away from Γ, VASP relaxed 31 defect structures with PBEsol, and then, with r²SCAN, the best at each charge that the defect held. A relaxation stops, often at its first step in the second functional, once it is predicted to gain under 4 meV more in the first or 8 meV in the second, and that gain is counted. One that runs out of steps may have up to 50 meV left. The size correction (after Kumagai and Oba) uses a static permittivity of 11.0.", "VASP then ran HSE06 on four of the defect's structures and on the perfect cell, with the atoms held. Those are the states that were stable in r²SCAN or might become so, and the hybrid hasn't tested any other charge. The valence-band top is the perfect cell's highest level, moved by r²SCAN's step from its k-point to the true top, and the gap of 1.9 eV is HSE06's by our DFT code.", "As the Fermi level rises through the gap, the defect's charge goes from 0 to −1. (0/−1) lies 0.71 eV above the valence-band top and 1.19 eV below the conduction-band bottom. No positive state was found to be stable in the gap (though the crossing (+1/0) lies only 0.43 eV inside the valence band).", "Counting from the valence-band top, the study from r²SCAN's energies, in the same gap, has (0/−1) at 1.05 eV.", "At a charge of −1, with four unpaired electrons and 97% of the atoms' spin on one Fe, it has 4 As at 2.45 Å, where Ga had 4 As at 2.46 Å. At a charge of 0, with five unpaired electrons and 89% of the atoms' spin on one Fe, it has 4 As at 2.44 Å, where Ga had 4 As at 2.46 Å."]}, "run_times": {"this_property": ["Our DFT code, r²SCAN single point (8 atoms, 54 k-points): 6 s on 4 vCPUs (AMD EPYC).", "Our DFT code, HSE06 single point with band energies (8 atoms, 54 k-points, bands at 1 k-point): 14 s on 16 vCPUs (AMD EPYC).", "Our DFT code, r²SCAN single point with band energies (8 atoms, 5×5×5 k-mesh, bands at 4 k-points): 4 s on 4 vCPUs (AMD EPYC).", "Our DFT code, r²SCAN DFPT Γ-point phonons, permittivity and Born charges with their ground state (8 atoms, 5×5×5 k-mesh, 5×5×5 k-mesh for the density and further k-points of its own for the field's response): 24 s on 16 vCPUs (AMD EPYC).", "pydefect, finite-size charge corrections, 36 runs: 2 to 3 s each on 4 vCPUs (AMD EPYC), summing to 79 s.", "Its runs, timed or not, include those on the perfect crystal, and the semilocal search for the defect's structures."]}}